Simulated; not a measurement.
{"formula": "Nb3Zn", "space_group": "Pm-3m", "property": "Bader charges", "method": {"name": "r²SCAN, with Bader's analysis of the density", "program": "our DFT code", "known_error": "In our tests on over 100 crystals, our DFT code's and VASP's mean charges of an element differed by 0.01 e in the median, and by about 0.3 e at most, in perchlorates, where our DFT code's match a calculation with all the electrons."}, "notes": ["A Bader charge is not an oxidation state: in a salt it's usually smaller, and in an alloy it also counts how the atoms share the space.", "Our own script averages the atoms' charges, and gives any maximum of the density on a bond between two like atoms of a non-metal or metalloid to those atoms.", "Electrons between the atoms, as in an electride, count as an atom's unless the density has a maximum there."], "values": {"mean_charges_e": {"Nb": 0.25, "Zn": -0.76}, "mean_basin_volumes_Å3": {"Nb": 17.2, "Zn": 16.3}}, "structure": {"cell": {"a": 4.08}, "sites": [["Nb", "3c", 0, 0.5, 0.5], ["Zn", "1a", 0, 0, 0]], "relaxed_in": "r²SCAN", "starting_structure": "a calculated one from the Alexandria database"}, "ground_state": {"method": "r²SCAN", "program": "our DFT code", "energy_above_hull_meV_per_atom": 104, "magnetic_order": "none"}, "run_times": {"this_property": ["Our DFT code, r²SCAN single point with Bader charges (4 atoms, 3,456 k-points): 17 s on 4 vCPUs (Intel Xeon)."]}}